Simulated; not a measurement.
{"fragment": "SiCl2CH3", "formula": "SiCH3Cl2", "face": "C54-TiSi₂(131)", "about": "Part of a network of reactions for the thermal atomic layer deposition of TiSi2 on itself. The slab was cut from the crystal at rev-vdW-DF2's lattice (a = 4.805, b = 8.267, c = 8.541 Å), and is 7.5 Å thick, with its lowest 50% of atoms held and Si and Ti outermost. In rev-vdW-DF2 its surface energy is 10% above that of the lowest face that was tried, (111), at chemical potentials midway between those of the film's equilibria with its two neighbouring solids. In rev-vdW-DF2's tests of this slab with Cl, CO and an adatom, a finer k-mesh than the energies' moved an energy of adsorption by up to 0.01 eV (0.8%), a wider cell (where the site was the same) by 0.008 eV (0.5%), and more held layers by 0.01 eV (0.7%), where the percentages are of those energies' mean size. By rev-vdW-DF2's static energies this ending would take up more Si even at the film's Si-poor limit, so a lone fragment here binds to a face that would probably be partly covered. The film is taken to be this form of the crystal, though it may grow in another, or be amorphous.", "method": "Plane-wave PAW DFT. rev-vdW-DF2 made the structures and vibrations, from starts that learned potentials proposed, and r²SCAN+rVV10, optB88-vdW and RPBE are single points on those structures. optB88-vdW is close kin to rev-vdW-DF2, so their agreement shows little, and RPBE has no dispersion, so it binds large fragments too weakly. A star marks what is adsorbed. Each fragment is alone in its cell on a clean face, where a film that grows is crowded and rough. Energies are electronic, with no zero-point energy unless they say so. The slab is Ti24Si48, with its lowest 36 atoms held, in a cell of 1.11 nm² by 25 Å, with a dipole correction. Its k-mesh is 2×2 shifted for structures and 3×3 shifted for energies, which are extrapolated from a Gaussian smearing of 0.2 eV. Each energy had a search for lower electronic states. rev-vdW-DF2's also tested for a magnet, and the other methods have spin only where it found one. Free molecules and solids were relaxed in rev-vdW-DF2 too, in cells and meshes of their own, and each method has one cutoff for them and the slab. Atoms count as bonded within 1.22 times the sum of their covalent radii plus 0.1 Å, and hollows of different stacking aren't told apart. Wavenumbers are with the slab held still, so by the reduced mass the stretch of a bond to one of its atoms is too low, by up to about half where that atom is much the lighter.", "search": "The learned potential PET-MAD relaxed 112 starts, which were made by docking it at random sites. It then tried 64 changes to the lowest. Another learned potential relaxed 144 more starts. DFT relaxed 2 of the proposed structures.", "known_errors": ["Against 9 binding energies of H, O and small molecules on Ru, Rh and Ir, derived from measurements, the mean absolute error was 0.33 eV (29% of the mean size) in rev-vdW-DF2, 0.49 (43%) in r²SCAN+rVV10, 0.33 (29%) in optB88-vdW and 0.29 (25%) in RPBE. In rev-vdW-DF2, all of them were too strong. RPBE's error is mostly that of NH₃ and two alkanes, which it binds too weakly or not at all. In rev-vdW-DF2, 7 differences between them of over 0.2 eV (0.61 on average) were 25% off, and 100% had the right sign. So rev-vdW-DF2 missed our pass mark (0.2 eV and 25%, with differences under 50% off and 85% right in sign). Trends between faces are barely tested. No measured case had a halogen, a precursor or a large ligand, or was on Mo or a compound.", "A random 75 early fragments were searched again, about three times as hard and from another seed. In rev-vdW-DF2 that found a state over 0.1 eV lower (3% of a mean formation energy) in 6 of them, by at most 0.8 eV. The larger ones among them had had about 50 to 65 starts on PET-MAD, where later ones have 112."], "first_starts_that_became_something_else_on_PET-MAD": {"SiClCH3* + Cl*": 22, "SiCH3* + 2 Cl*": 20}, "formation_energy_eV": {"reaction": "CH4(g) + SiH4(g) + 2 HCl(g) → SiCl2CH3* + 3.5 H2(g)", "rev-vdW-DF2": -3.47, "r²SCAN+rVV10": -3.46, "optB88-vdW": -3.51, "RPBE": -2.09, "range": "1.42 eV, 45% of their mean size (0.05 eV without RPBE)", "signs": "agree"}, "in_rev-vdW-DF2": {"bonded": "Si to 1 Si and 2 Ti; Cl to 1 Ti (×2)", "bonds_to_the_slab_Å": {"Si5–Ti(s)": [2.56, 2.97], "Si5–Si(s)": [2.84], "Cl6–Ti(s)": [2.56], "Cl7–Ti(s)": [2.4]}, "own_bonds_Å": {"C1–H2": 1.1, "C1–H3": 1.1, "C1–H4": 1.1, "C1–Si5": 1.88, "Si5–Cl6": 2.33, "Si5–Cl7": 2.4}, "bader_charge_e": -0.73, "bader_charges_e": {"C1": -0.71, "H2": 0.03, "H3": 0.04, "H4": 0.03, "Si5": 1.24, "Cl6": -0.7, "Cl7": -0.66}, "work_function_eV": {"clean": 4.38, "with_it": 4.4}, "d_band_centre_of_the_bonded_atoms_when_clean_eV": 1.04, "largest_move_of_a_slab_atom_Å": 0.19, "wavenumbers_cm-1": "74 76 81 127 144 159 166 174 197 225 257 296 666 750 761 1215 1392 1393 2939 3020 3039", "structure_Å": "C1 0.00 0.00 3.41; H2 -0.10 -1.10 3.44; H3 -0.53 0.44 4.27; H4 1.07 0.25 3.48; Si5 -0.65 0.61 1.76; Cl6 -2.92 0.44 2.26; Cl7 -0.66 2.91 2.42; Ti(s) 0.38 0.13 -0.54; Ti(s) -0.48 3.02 0.03; Si(s) -1.62 -1.34 -0.07; Ti(s) -4.08 -0.14 0.05"}, "doubts": ["Some of these results are doubtful; see the notes after them."], "notes_on_the_results": {"doubts": ["In DFT 1 of its 2 starts didn't stay whole, and the lowest of those became SiCH3* + 2 Cl*, so this minimum may be a high and short-lived one, whose energy is no guide to how strongly the face binds it."]}, "run_times": ["a search for a fragment's poses with the learned potential PET-MAD (79 atoms): 484 s on 16 vCPUs (AMD EPYC).", "relaxations with a learned potential, and not DFT (79 atoms): 14 s on one shared H100.", "rev-vdW-DF2 relaxation of a slab, 3 runs (72 to 79 atoms): 31 to 135 s each on 16 vCPUs (AMD EPYC, Intel Xeon).", "rev-vdW-DF2 single point on a slab, with a search for lower electronic states, 3 runs (72 to 79 atoms): 14 to 614 s each on 16 vCPUs (AMD EPYC, Intel Xeon).", "r²SCAN+rVV10 single point on a slab, with a search for lower electronic states, 2 runs (72 to 79 atoms): 104 to 156 s each on 16 vCPUs (AMD EPYC, Intel Xeon).", "optB88-vdW single point on a slab, with a search for lower electronic states, 2 runs (72 to 79 atoms): 31 to 64 s each on 16 vCPUs (AMD EPYC, Intel Xeon).", "RPBE single point on a slab, with a search for lower electronic states, 2 runs (72 to 79 atoms): 40 to 42 s each on 16 vCPUs (AMD EPYC, Intel Xeon).", "rev-vdW-DF2 force constants of an adsorbate by finite differences in the DFT code, 2 runs (79 atoms): 343 to 862 s each on 16 vCPUs (Intel Xeon)."]}